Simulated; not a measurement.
{"formula": "La2ZnGa3", "space_group": "Fmmm", "property": "relaxed structure and formation energy", "method": {"name": "r²SCAN", "program": "dft", "known_error": "On alloys and other crystals with few anions or none in our tests, it missed measured formation enthalpies by 0.05 eV per atom and volumes by 1.5% on average. Its competing phases and elements may have used any of our builds. Put on one zero, their energies agreed within 0.13 meV per atom in nine of ten, but about one magnetic run in fifty ended in another state."}, "notes": ["A learned potential took the relaxation's first steps, and DFT finished it. No distortion of lower symmetry was looked for, except any that an order of spins or orbitals brings, so the crystal may be unstable against one.", "The hull is built from a list of measured and predicted phases of these elements, in the same method. Most of those were relaxed by a learned potential and then loosely by DFT, which in a few left the potential's cell as it was.", "The states at the Fermi level are averaged over about 0.1 eV.", "A label such as La1 counts that element's sites, in the structure's order.", "The formation energy is relative to double hcp La, hcp Zn and α-Ga.", "Our list of phases has no other structure of this formula, so none was compared."], "caution": "Some of these results are doubtful; see the notes after them.", "values": {"formation_energy_eV_per_atom": -0.706, "energy_above_hull_meV_per_atom": 17, "cohesive_energy_eV_per_atom": 3.68, "band_gap_eV": 0.0, "states_at_fermi_level_per_eV_per_atom": 0.55, "unenhanced_sommerfeld_coefficient_mJ_per_K2_per_mol_of_atoms": 1.31, "density_g_per_cm3": 6.39, "volume_Å3_per_atom": 23.92, "magnetic_order": "ferromagnetic", "kind_of_order_is_decided_in_this_method": true, "net_moment_μB_per_formula_unit": 0.34, "dimensions_of_bonding": 3, "is_polar": false, "nearest_neighbours_Å": {"Zn–Ga": 2.49, "La–Ga": 3.33}, "neighbours": {"La1": "8 Ga (4 at 3.33 and 4 at 3.34 Å) and 4 Zn at 3.34 Å", "La2": "10 Ga (2 at 3.33 and 8 at 3.34 Å) and 2 Zn at 3.34 Å", "Zn": "3 Ga at 2.49 Å and 6 La at 3.34 Å", "Ga1": "1 Zn at 2.49 Å, 2 Ga at 2.50 Å and 6 La (2 at 3.33 and 4 at 3.34 Å)", "Ga2": "1 Zn at 2.49 Å, 2 Ga at 2.50 Å and 6 La (2 at 3.33 and 4 at 3.34 Å)"}, "lowest_mixture_of_other_formulas": [{"formula": "LaGa2", "space_group": "P6/mmm", "share_of_atoms": 0.5, "formation_energy_eV_per_atom": -0.819, "structure_is_from": "the Materials Project"}, {"formula": "LaZnGa", "space_group": "P6_3mc", "share_of_atoms": 0.5, "formation_energy_eV_per_atom": -0.627, "structure_is_by_analogy": true}], "energy_above_that_mixture_meV_per_atom": 17}, "structure": {"cell": {"a": 8.858, "b": 8.661, "c": 14.965}, "sites": [["La", "8f", 0.25, 0.25, 0.25], ["La", "8g", 0.2513, 0, 0], ["Zn", "8i", 0, 0, 0.1668], ["Ga", "8i", 0, 0, 0.3331], ["Ga", "16m", 0, 0.2506, 0.4165]], "relaxed_in": "r²SCAN", "before_relaxation": {"source": "a calculated one from the Alexandria database", "space_group": "Fmmm", "cell": {"a": 8.652, "b": 8.774, "c": 15.168}, "sites": [["La", "8f", 0.25, 0.25, 0.25], ["La", "8g", 0.2492, 0, 0], ["Zn", "8i", 0, 0, 0.1669], ["Ga", "8i", 0, 0, 0.3336], ["Ga", "16m", 0, 0.2494, 0.4167]]}}, "notes_on_the_results": {"notes": ["The relaxed crystal is itself among the listed phases, one from Alexandria.", "DFT often gives a metal weak moments that the real one lacks, so this one's may not be real."]}, "run_times": {"relaxation_and_ground_state": ["The learned potential PET-MAD, first guess at the structure, which DFT may not use (12 atoms): 18 s on 4 vCPUs (AMD EPYC).", "r²SCAN single point, 5 runs (12 atoms): from 11 s (128 k-points, light settings) to 33 s (128 k-points, spin-polarised, light settings) on 4 vCPUs (AMD EPYC), summing to 2.1 min.", "r²SCAN single point, 7 runs: from 13 s (12 atoms, 360 k-points) to 44 s (12 atoms, 128 k-points, spin-polarised, light settings) on 16 vCPUs (AMD EPYC), summing to 3.0 min.", "r²SCAN relaxation, 4 runs (12 atoms): from 11 s (147 k-points, 4 steps) to 68 s (360 k-points, spin-polarised, 4 steps) on 16 vCPUs (AMD EPYC), summing to 2.2 min.", "r²SCAN single point with band energies (12 atoms, 360 k-points, bands at 160 k-points, spin-polarised): 56 s on 16 vCPUs (AMD EPYC).", "Together these used 1.8 vCPU-hours."]}}